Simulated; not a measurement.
{"formula": "ZrTiAl", "space_group": "Cmcm", "property": "a calculation that gave no result", "of": {"calculation": "magnetocrystalline anisotropy", "settings": {"functional": "r2SCAN", "self-consistent": false}}, "method": {"name": "magnetocrystalline anisotropy, for the crystal as relaxed in r²SCAN", "program": "dft"}, "caution": "The crystal's structure or ground state is in some doubt; see the notes after the results.", "structure": {"cell": {"a": 3.822, "b": 13.583, "c": 4.323}, "sites": [["Zr", "4c", 0, 0.0819, 0.25], ["Ti", "4c", 0, 0.7518, 0.25], ["Al", "4c", 0, 0.4018, 0.25]], "relaxed_in": "r²SCAN", "starting_structure": "a calculated one from the Alexandria database"}, "ground_state": {"method": "r²SCAN", "program": "dft", "energy_above_hull_meV_per_atom": 57, "magnetic_order": "antiferromagnetic"}, "notes_on_the_results": {"notes": ["The anisotropy is not settled, since the spins' response to spin–orbit coupling could not be solved.", "The remaining notes are on the crystal's structure and ground state.", "Another structure of this formula, one from Alexandria in space group P6_3/mmc, lies 22 meV per atom below the crystal.", "DFT often gives a metal weak moments that the real one lacks, so this one's may not be real.", "In its magnetic order, a distortion shifts atoms by up to 0.01 Å, which is averaged out in the structure that is given."]}, "run_times": {"this_calculation": ["r²SCAN single point with force-theorem magnetic anisotropy, stopped by an error (12 atoms, 180 k-points, spin-polarised): 57 s on 16 vCPUs (Intel Xeon)."]}}